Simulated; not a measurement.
{"fragment": "CH2OH", "formula": "CH3O", "covered_by": "dmbd*, 2 in the cell, or 1.2 a nm²", "abbreviations": {"dmbd": "2,3-dimethylbutadiene, C6H10"}, "face": "Ru(10-15)", "about": "Part of a network of reactions for the thermal atomic layer deposition of Ru on itself. The slab was cut from the crystal at rev-vdW-DF2's lattice (a = 2.711, c = 4.276 Å), and is 7.2 Å thick, with its lowest 50% of atoms held. It has narrow (0001) terraces, between steps of both close-packed sorts. In rev-vdW-DF2's tests of this slab with Cl, CO and an adatom, a finer k-mesh than the energies' moved an energy of adsorption by up to 0.01 eV (0.6%), a wider cell (where the site was the same) by 0.01 eV (0.6%), and more held layers by 0.13 eV (7.0%), where the percentages are of those energies' mean size.", "method": "Plane-wave PAW DFT in our DFT code. rev-vdW-DF2 made the structures and vibrations, from starts that learned potentials proposed, and r²SCAN+rVV10, optB88-vdW and RPBE are single points on those structures. optB88-vdW is close kin to rev-vdW-DF2, so their agreement shows little. RPBE has no dispersion, so it binds large fragments too weakly, to the slab and to each other. A star marks what is adsorbed. Energies are electronic, with no zero-point energy unless they say so. PET-MAD ran with D3 dispersion. The slab is Ru100, with its lowest 50 atoms held, in a cell of 1.69 nm² by 25 Å, with a dipole correction. Its k-mesh is 2×2 shifted for structures and 2×2 shifted for energies, which are extrapolated from a Gaussian smearing of 0.2 eV. Each energy had a search for lower electronic states. rev-vdW-DF2's also tested for a magnet, and the other methods have spin only where it found one. In a bond or a structure the slab's atoms are marked (s) and the layer's (l), and z is from the slab's highest atom under the layer alone. Atoms count as bonded within 1.22 times the sum of their covalent radii plus 0.1 Å, and hollows of different stacking aren't told apart. Wavenumbers are with the slab held still, so by the reduced mass the stretch of a bond to one of its atoms is too low, by up to about half where that atom is much the lighter. The layer is held still too, so the stretch of a heavy atom's bond to one of its light atoms can be several times too low. The layer's copies are spectators, and whatever the equation names is added to them. Every structure has that same count, which stay whole on the slab but are arranged anew, and its energy is taken against the layer alone, as its own search arranged it, which needn't be the lowest way. What is added can squeeze the spectators into the rest of a small cell, which can cost more than on a wide face at this coverage. Only a metal atom that is added, bare or in a complex, may bond to spectators, and not if one of its ligands is their like. Any other bond to one counts as another species, and so as another step. Whether such a layer would form, or last at a process's temperature, isn't tested here.", "the_layer_alone_in_rev-vdW-DF2": {"copies_by_their_bonds": {"C to 1 Ru (×3); C to 2 Ru": 1, "C to 1 Ru (×2); C to 2 Ru (×2)": 1}}, "known_errors": ["Against 9 binding energies of H, O and small molecules on Ru, Rh and Ir, derived from measurements, the mean absolute error was 0.33 eV (29% of the mean size) in rev-vdW-DF2, 0.49 (43%) in r²SCAN+rVV10, 0.33 (29%) in optB88-vdW and 0.29 (25%) in RPBE. In rev-vdW-DF2, all of them were too strong. RPBE's error is mostly that of NH₃ and two alkanes, which it binds too weakly or not at all. In rev-vdW-DF2, 7 differences between them of over 0.2 eV (0.61 on average) were 25% off, and 100% had the right sign. So rev-vdW-DF2 missed our pass mark (0.2 eV and 25%, with differences under 50% off and 85% right in sign). Trends between faces are barely tested. No measured case had a halogen, a precursor or a large ligand, or was on Mo or a compound.", "That check is of clean faces. Among spectators only two values were checked, water's binding among O on Ru and CO's barrier to burning among O on Rh (with 0.44 of a layer, against the measured 0.5), and the mean absolute error was 0.18 eV (20% of the mean size) in rev-vdW-DF2, 0.33 (37%) in r²SCAN+rVV10, 0.18 (21%) in optB88-vdW and 0.27 (30%) in RPBE. These are too few for a pass.", "A lower arrangement may exist. A fragment that is no step's reactant has seldom had such a start.", "Of 161 random states and tops on covered faces, a search twice as long from another seed found one lower by over 0.1 eV for 29 (18%), by 1.12 eV at most, and only a higher one for 25. It found one for 1 of the 2 that had none.", "In 14 random cases with no spin in the narrower cells, VASP's r²SCAN+rVV10 gave the saddles' heights over their two ends within 0.008 eV of this program's on average (1.0% of their mean size), and 0.04 eV at worst."], "search": "The learned potential PET-MAD relaxed 66 starts, and then 32 changes to the lowest. Some were set aside, as it bonded to a spectator (5 starts); a spectator broke up (5 starts). Another learned potential relaxed the lowest again. DFT relaxed 4 of the proposed structures.", "reaction": "CH4(g) + H2O(g) → CH2OH* + 1.5 H2(g)", "its_energy_eV": {"covered": {"rev-vdW-DF2": 0.37, "r²SCAN+rVV10": 0.34, "optB88-vdW": 0.34, "RPBE": 1.19, "range": "0.85 eV, 152% of their mean size (0.03 eV without RPBE)", "signs": "agree"}, "clean": {"rev-vdW-DF2": 0.36, "r²SCAN+rVV10": 0.32, "optB88-vdW": 0.35, "RPBE": 1.15}}, "rise_from_the_clean_face_eV": {"rev-vdW-DF2": 0.01, "r²SCAN+rVV10": 0.02, "optB88-vdW": -0.01, "RPBE": 0.04, "range": "0.05 eV, of values near zero (0.03 eV without RPBE)", "signs": "too near zero to tell"}, "in_rev-vdW-DF2": {"bonded": "C to 1 Ru; O to 1 Ru", "bonded_on_the_clean_face": "C to 1 Ru; O to 1 Ru", "bonds_to_the_slab_Å": {"C1–Ru(s)": [2.1], "O4–Ru(s)": [2.2]}, "own_bonds_Å": {"C1–H2": 1.1, "C1–H3": 1.1, "C1–O4": 1.47, "O4–H5": 0.99}, "bader_charge_e": -0.24, "bader_charges_e": {"C1": 0.18, "H2": 0.03, "H3": 0.03, "O4": -1.03, "H5": 0.55}, "work_function_eV": {"the_layer_alone": 4.11, "with_it": 4.05}, "wavenumbers_cm-1": "93 139 158 314 461 551 628 810 1060 1109 1279 1374 2935 3009 3298", "to_the_nearest_spectators_Å": ["O4–H(l) 2.87", "H3–H(l) 3.02"], "structure_Å": "C1 0.00 0.00 1.60; H2 0.54 0.47 2.43; H3 -1.09 0.02 1.77; O4 0.45 -1.40 1.58; H5 -0.28 -1.94 1.18; Ru(s) 0.57 0.98 -0.17; Ru(s) 1.79 -1.37 -0.17; H(l) 2.19 -3.54 2.38; H(l) -4.02 0.63 2.13"}, "notes": ["Some of the clean face's values are from a cell of another width."], "run_times": ["a search for a fragment's layers with the learned potential PET-MAD (180 atoms): 2,942 s on 16 vCPUs (AMD EPYC).", "anneals by molecular dynamics, and relaxations with a learned potential, and not DFT (132 atoms): 115 s on one shared H100.", "relaxations with a learned potential, and not DFT, 2 runs (132 to 137 atoms): 2 s each on one shared H100.", "rev-vdW-DF2 relaxation of a slab in our DFT code, 8 runs (132 to 137 atoms): 190 to 778 s each on 16 vCPUs (AMD EPYC, Intel Xeon).", "rev-vdW-DF2 single point on a slab in our DFT code, with a search for lower electronic states, 3 runs (132 to 137 atoms): 56 to 661 s each on 16 vCPUs (AMD EPYC).", "a search for a fragment's poses with the learned potential PET-MAD (105 atoms): 247 s on 16 vCPUs (AMD EPYC).", "a search for a fragment's poses among spectators with the learned potential PET-MAD (137 atoms): 361 s on 16 vCPUs (AMD EPYC).", "r²SCAN+rVV10 single point on a slab in our DFT code, with a search for lower electronic states, 2 runs (132 to 137 atoms): 345 to 663 s each on 16 vCPUs (AMD EPYC, Intel Xeon).", "optB88-vdW single point on a slab in our DFT code, with a search for lower electronic states, 2 runs (132 to 137 atoms): 97 to 105 s each on 16 vCPUs (AMD EPYC, Intel Xeon).", "RPBE single point on a slab in our DFT code, with a search for lower electronic states, 2 runs (132 to 137 atoms): 42 to 78 s each on 16 vCPUs (AMD EPYC).", "rev-vdW-DF2 force constants of an adsorbate by finite differences in our DFT code (137 atoms): 4,339 s on 16 vCPUs (Intel Xeon)."]}